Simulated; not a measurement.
{"formula": "ScAl3", "space_group": "R-3m", "property": "orbital make-up of the electronic states", "method": {"name": "r²SCAN, with Löwdin's projections of the states", "program": "our DFT code", "known_error": "In our tests on 61 crystals, our DFT code and VASP agreed within 0.05 eV on a centre and 1 point on a share nine times in ten, but another choice of orbitals often changes a share by 10 to 60% of itself, and typically moves a centre by 0.1 eV, or by 0.3 for an early metal's d and 0.7 for a metal's p."}, "notes": ["Our DFT code projects the states on free atoms' orbitals, made orthogonal by Löwdin's method, and our own script averages over energy, so counts and shares are approximate.", "A shell's centre is the mean energy of the middle 80% of its filled states, over all its element's atoms, and its marks are the means around their 10% and 90% points. Its count includes its share of the bonds, so a formally empty shell has one too.", "Energies are from the Fermi level, and states are counted down to −17 eV. A shell may have gaps between its marks, so its centre is a mean and needn't be a level. Weight in a distant band can pull a mark far out, and the centre too.", "Densities of states are of both spins, and are converged to about 5%, except beside narrow peaks and in dips. Those at the Fermi level are averaged over about 0.1 eV, so beside a steep edge they take in its tail.", "The rest of the states lies in shells that aren't named, such as most elements' outer s, or in no orbital, as between the atoms. Most metals' empty p shells aren't projected on, so their neighbours' counts and shares take in part of that weight.", "The d shell of Sc is wide enough to take in part of the neighbours' states, so its weight in the filled states and at the Fermi level can be too high."], "values": {"filled_shells": {"Sc 3d": {"electrons_per_atom": 2.2, "centre_eV": -2.11, "lower_mark_eV": -5.2, "upper_mark_eV": -0.4}, "Al 3p": {"electrons_per_atom": 2.2, "centre_eV": -3.7, "lower_mark_eV": -7.8, "upper_mark_eV": -1.0}}, "states_at_the_fermi_level_per_eV_per_atom": 0.29, "mean_states_per_eV_per_atom_in_ranges_from_the_fermi_level": {"−1.5 to 0 eV": 0.36, "−0.3 to 0 eV": 0.32, "0 to 0.3 eV": 0.34, "0 to 1.5 eV": 0.49}, "shares_at_the_fermi_level_percent": {"Al 3p": 43, "Sc 3d": 41, "the rest": 16}, "states_at_the_fermi_level_per_eV_per_atom_of_its_element": {"Sc 3d": 0.48, "Al 3p": 0.17}}, "structure": {"cell": {"a": 5.84, "c": 20.875}, "sites": [["Sc", "3a", 0, 0, 0], ["Sc", "6c", 0, 0, 0.222], ["Al", "9e", 0.5, 0, 0], ["Al", "18h", 0.1576, 0.8424, 0.5555]], "relaxed_in": "r²SCAN", "starting_structure": "a calculated one from the Alexandria database"}, "ground_state": {"method": "r²SCAN", "program": "our DFT code", "energy_above_hull_meV_per_atom": 26, "magnetic_order": "none"}, "notes_on_the_results": {"notes": ["Within 1.5 eV of the Fermi level the density of states, per eV and atom and averaged over about 0.1 eV, is highest (0.82) at +1.35 eV. Within 1.5 eV of the Fermi level it is lowest (0.29) at the Fermi level.", "The remaining notes are on the crystal's structure and ground state.", "The crystal lies 26 meV per atom above another structure of this formula, one from the Materials Project in space group Pm-3m."]}, "run_times": {"this_property": ["Our DFT code, r²SCAN single point with density of states (12 atoms, 7×7×7 k-mesh, 14×14×14 k-mesh for the density of states): 12 s on 16 vCPUs (AMD EPYC)."]}}